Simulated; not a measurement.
{"subject": "Diffusion of one Zr adatom at a B step (with a triangular microfacet) of Ag(111)", "series": ["Adatoms at a B step (with a triangular microfacet) of Ag(111), in which the adatom changes", "Zr adatoms at a B step (with a triangular microfacet) of metals' close-packed faces, in which the substrate's metal changes"], "substrate": "The cell has Ag₉₆ and one adatom, in 11.53 × 13.52 Å at 90°, and is 25.5 Å high. It was cut from the fcc crystal (a = 4.077 Å in r²SCAN+rVV10), with close-packed rows along x, and its lowest 48 atoms are held. The slab is the vicinal (3 3 2) face, whose straight steps have no kinks and lie only five or six rows apart. The clean slab was relaxed in each semilocal method, also from one random shake, which found nothing lower by over 0.02 eV. No other reconstruction was tried, whatever the real face does.", "method": {"r²SCAN+rVV10": "Plane-wave PAW in the DFT code, with a cutoff of 450 eV (the middle of a smooth one), 3 × 3 k-points centred on Γ, Gaussian smearing of 0.15 eV extrapolated to zero, and a dipole correction. Spin is collinear, with a free moment. Each site and saddle is converged to 0.03 eV/Å on DFT's own forces, and each saddle's DFT curvature along its path is negative or nearly zero, unless a doubt says otherwise. Forces had an SCF tolerance of 1e-6 eV an atom, which is looser than the default. Each energy had the default, and the program's search for lower electronic states.", "PBEsol": "Converged in the same way at its own lattice constant (-0.6%), with a cutoff of 420 eV. r²SCAN+rVV10's points didn't give its barriers, so it had a search of its own, from those paths.", "RPBE": "Converged in the same way at its own lattice constant (+3.3%), with a cutoff of 420 eV. r²SCAN+rVV10's points didn't give its barriers, so it had a search of its own, from those paths.", "search": "The learned potential PET-MAD-S v1.6.0 and then PET-OMat-S v1.0.0, corrected to this case's 74 r²SCAN+rVV10 points, proposed the structures. From 19 unlike places it found 5 sites and traced 4 paths between sites, and 2 exchanges with one surface atom, of which DFT followed the lowest if it came within about 0.6 eV of the hops. Every energy here is DFT's, but which sites a saddle joins, and the stability of each point in other directions, rest on that corrected potential.", "left_out": "The energies have no zero-point or thermal part, and no spin–orbit coupling. The cell is neutral, and the surface has no defects but those named."}, "known_errors": ["Against 5 measured barriers along steps, r²SCAN+rVV10's median error is 35% (0.27 eV), and against 10 measured Ehrlich–Schwoebel barriers it is 0.15 eV (120% of their mean size), with 0.68 eV the worst. PBEsol's are 39% and 136%, and RPBE's 30% and 98%. Always guessing the median measured value would err by 18% and 0.05 eV (44%), so both miss our marks. It was noticed afterwards that one measured descent probably counts from a trap at the step's brink. Counted so, r²SCAN+rVV10's median error falls to 0.10 eV (85%), which still misses. Real steps have kinks, at which descent can be easier. On flat faces, mostly of metals, r²SCAN+rVV10's barriers have a median error of 26% against 87 measurements, which misses our mark of 20%.", "Against 26 measured adsorption energies of metal atoms, nearly all on metals, r²SCAN+rVV10's median error is 26% (0.53 eV; always guessing the measured median gives 15%), and it binds too strongly in 21. That misses our mark of 10%.", "A harder search from other starts, begun on another potential, was made for 7 random cases of this sort (1 slower one had not ended, and may do worse). It changed none of 27 barriers by over 0.03 eV, and 1 more had a value in only one of the searches. Rearranged structures are only met by chance, and it met one over 0.1 eV below the usual search's lowest in none of those cases.", "In 4 random cases at steps, one more layer with a finer k-mesh and more vacuum changed barriers by a mean of 0.02 eV (4% of their mean size) and at most 0.05 eV, and adsorption energies by a mean of 0.01 eV (1% or less of their mean size) and at most 0.01 eV. It changed one case's Ehrlich–Schwoebel barriers by more, from +0.09 to -0.06 eV by a hop, and from -0.07 to -0.16 by exchange. Wider terraces weren't tried. "], "meanings": "An adsorption energy is from the clean slab and the free atom, and is negative where the atom binds. The terrace's hop runs along the step, between the first and second rows behind the edge's own. A barrier for descending counts from the lowest site at the brink, or from the terrace's if the brink has none. An Ehrlich–Schwoebel barrier is the descent's saddle less that of the terrace's hop. In an exchange the adatom takes the place of an atom of the edge, and pushes it out to the step's foot. Exchange on the terrace and along the foot isn't covered, though on some (100) faces it is the terrace's easier move. Here the descents count from the brink in r²SCAN+rVV10, but from the terrace in PBEsol and RPBE, so those barriers aren't like for like.", "doubts": ["Some of these results are doubtful; see the notes after them."], "energies_eV": {"barrier for hopping on the terrace": {"r²SCAN+rVV10": 0.031, "PBEsol": 0.029, "RPBE": 0.062}, "barrier for hopping along the step's foot": {"r²SCAN+rVV10": 0.315, "PBEsol": 0.339, "RPBE": 0.27}, "barrier for descending by a hop": {"r²SCAN+rVV10": 0.732, "PBEsol": 0.938, "RPBE": 0.757}, "barrier for descending by exchange": {"r²SCAN+rVV10": 0.003, "PBEsol": 0.032, "RPBE": 0.052}, "adsorption energy at the step's foot": {"r²SCAN+rVV10": -4.128, "PBEsol": -5.021, "RPBE": -3.576}, "adsorption energy in the rearranged structure": {"r²SCAN+rVV10": -4.616}}, "agreement_between_methods": ["The barrier for hopping along the step's foot spans 0.069 eV among these 3 methods, or 22% of their mean size.", "The adsorption energy at the step's foot spans 1.445 eV among these 3 methods, or 34% of their mean size.", "Of descent by a hop and descent by exchange, descent by exchange is lower in r²SCAN+rVV10, PBEsol and RPBE."], "rates_per_second": {"about": "At 25, 100, 250 and 400 °C, for crossing one copy of that saddle from the site that its barrier counts from, by transition-state theory with no tunnelling or recrossing. Every method takes r²SCAN+rVV10's prefactors, which treat the adatom alone, on a held slab, as a quantum harmonic oscillator. The prefactors haven't been checked against measurements, and an error of 0.1 eV in a barrier changes a rate 49-fold at 25 °C and 5.6-fold at 400 °C.", "hopping on the terrace": {"prefactor": "1.5e12, 1.5e12, 1.5e12, 1.5e12 (from vibrations of 1.2, 2.7 and 4.3 THz at the site, and 2.2 and 4.3 THz across the saddle)", "note": "The barrier is under 3 kT from 25 °C in r²SCAN+rVV10, PBEsol and RPBE. The motion is then no longer by separate hops, and the rate is only a scale.", "r²SCAN+rVV10": "4.5e11, 5.7e11, 7.5e11, 8.8e11", "PBEsol": "4.9e11, 6.1e11, 7.9e11, 9.1e11", "RPBE": "1.3e11, 2.2e11, 3.8e11, 5.1e11", "fastest_over_slowest": "3.6, 2.8, 2.1, 1.8"}, "hopping along the step's foot": {"prefactor": "2.1e12, 2.1e12, 2.1e12, 2.1e12 (from vibrations of 2.3, 3.5 and 3.9 THz at the site, and 3.7 and 4.2 THz across the saddle)", "r²SCAN+rVV10": "9.8e6, 1.2e8, 1.9e9, 9.0e9", "PBEsol": "3.8e6, 5.5e7, 1.1e9, 6.0e9", "RPBE": "5.6e7, 4.7e8, 5.2e9, 2.0e10", "fastest_over_slowest": "15, 8.5, 4.6, 3.3"}, "descending by a hop": {"prefactor": "1.8e12, 1.8e12, 1.8e12, 1.8e12 (from vibrations of 1.6, 2.8 and 4.2 THz at the site, and 2.7 and 4.0 THz across the saddle)", "r²SCAN+rVV10": "7.5e-1, 2.3e2, 1.6e5, 5.8e6", "PBEsol": "2.5e-4, 3.8e-1, 1.6e3, 1.7e5", "RPBE": "2.8e-1, 1.1e2, 9.0e4, 3.8e6", "fastest_over_slowest": "3.0e3, 6.1e2, 96, 35"}, "descending by exchange": {"prefactor": "1.5e12, 1.5e12, 1.5e12, 1.5e12 (assumed to be that for hopping on the terrace, so these rates may be tenfold off or more)", "note": "The barrier is under 3 kT from 25 °C in r²SCAN+rVV10, PBEsol and RPBE. The motion is then no longer by separate hops, and the rate is only a scale.", "r²SCAN+rVV10": "1.3e12, 1.4e12, 1.4e12, 1.4e12", "PBEsol": "4.3e11, 5.5e11, 7.4e11, 8.6e11", "RPBE": "2.0e11, 3.0e11, 4.7e11, 6.1e11", "fastest_over_slowest": "6.7, 4.6, 3, 2.3"}}, "sites_and_saddles_in_r²SCAN+rVV10": {"terrace site": {"nearest_neighbours_A": "2 Ag at 2.69, 1 Ag at 3.03, 1 Ag at 3.09", "distance_beyond_the_edge's_row_A": -5.0, "height_over_the_edge's_row_A": 2.14, "most_displaced_atom_of_the_slab": "Ag, by 0.21 Å", "adatom's_Bader_charge_e": 1.02, "adatom's_Hirshfeld_moment_muB": 1.66, "cell's_moment_muB": 1.8, "change_in_the_work_function_eV": -0.57, "atoms_around_the_adatom_A": "Zr 0.00 0.00 0.00; Ag -1.58 0.45 -2.13; Ag 1.58 0.45 -2.13; Ag 0.00 -1.96 -2.30; Ag 0.00 2.74 -1.42; Ag -2.88 -2.02 -2.39; Ag 2.88 -2.02 -2.39"}, "saddle on the terrace": {"energy_over_the_terrace_site_eV": 0.031, "nearest_neighbours_A": "1 Ag at 2.71, 1 Ag at 2.75, 1 Ag at 2.78", "distance_beyond_the_edge's_row_A": -3.24, "height_over_the_edge's_row_A": 2.15, "most_displaced_atom_of_the_slab": "Ag, by 0.15 Å", "adatom's_Bader_charge_e": 0.99, "adatom's_Hirshfeld_moment_muB": 1.7, "cell's_moment_muB": 1.7, "change_in_the_work_function_eV": -0.6, "adatom's_rough_share_of_the_motion_along_the_path": 0.76, "atoms_around_the_adatom_A": "Zr 0.00 0.00 0.00; Ag 1.40 1.20 -1.99; Ag -0.16 -1.35 -2.39; Ag -1.65 1.15 -1.91; Ag 2.69 -1.29 -2.22; Ag -0.15 3.47 -1.48; Ag -3.02 -1.30 -2.26"}, "site at the brink": {"energy_over_the_terrace_site_eV": 0.05, "nearest_neighbours_A": "1 Ag at 2.67, 1 Ag at 2.72, 1 Ag at 2.92, 1 Ag at 3.15", "distance_beyond_the_edge's_row_A": -1.28, "height_over_the_edge's_row_A": 2.05, "most_displaced_atom_of_the_slab": "Ag, by 0.32 Å", "adatom's_Bader_charge_e": 1.0, "adatom's_Hirshfeld_moment_muB": 1.65, "cell's_moment_muB": 1.67, "change_in_the_work_function_eV": -0.59, "atoms_around_the_adatom_A": "Zr 0.00 0.00 0.00; Ag 0.97 -0.93 -2.31; Ag -0.64 1.92 -1.81; Ag -1.95 -0.78 -2.03; Ag 2.18 1.52 -1.68; Ag -0.55 -3.25 -2.53; Ag -3.43 1.61 -1.76"}, "saddle of the descent by a hop": {"energy_over_the_terrace_site_eV": 0.782, "nearest_neighbours_A": "2 Ag at 2.68", "distance_beyond_the_edge's_row_A": 0.99, "height_over_the_edge's_row_A": 1.83, "most_displaced_atom_of_the_slab": "Ag, by 0.16 Å", "adatom's_Bader_charge_e": 0.85, "adatom's_Hirshfeld_moment_muB": 1.97, "cell's_moment_muB": 1.93, "change_in_the_work_function_eV": -0.63, "adatom's_rough_share_of_the_motion_along_the_path": 0.95, "atoms_around_the_adatom_A": "Zr 0.00 0.00 0.00; Ag -1.59 -0.68 -2.04; Ag 1.59 -0.68 -2.04; Ag 0.00 -3.03 -2.26; Ag 0.00 0.70 -3.95; Ag -4.35 -0.66 -1.96; Ag 4.35 -0.66 -1.96; Ag 2.90 -3.11 -2.31; Ag -2.90 -3.11 -2.31"}, "saddle of the descent by exchange": {"energy_over_the_terrace_site_eV": 0.053, "nearest_neighbours_A": "1 Ag at 2.68, 1 Ag at 2.70, 1 Ag at 2.88, 1 Ag at 3.13", "distance_beyond_the_edge's_row_A": -1.18, "height_over_the_edge's_row_A": 1.98, "most_displaced_atom_of_the_slab": "Ag, by 0.50 Å", "adatom's_Bader_charge_e": 1.03, "adatom's_Hirshfeld_moment_muB": 1.58, "cell's_moment_muB": 1.62, "change_in_the_work_function_eV": -0.57, "adatom's_rough_share_of_the_motion_along_the_path": 0.3, "atoms_around_the_adatom_A": "Zr 0.00 0.00 0.00; Ag 1.07 -1.05 -2.22; Ag -0.55 2.00 -1.73; Ag -1.86 -0.89 -2.01; Ag 2.25 1.42 -1.63; Ag -3.31 1.50 -1.70; Ag -0.46 -3.36 -2.48"}, "site at the step's foot": {"nearest_neighbours_A": "1 Ag at 2.79, 1 Ag at 2.83, 1 Ag at 2.84, 2 Ag at 2.88", "distance_beyond_the_edge's_row_A": 2.48, "height_over_the_edge's_row_A": -0.06, "most_displaced_atom_of_the_slab": "Ag, by 0.17 Å", "adatom's_Bader_charge_e": 1.2, "adatom's_Hirshfeld_moment_muB": 1.32, "cell's_moment_muB": 1.51, "change_in_the_work_function_eV": -0.25, "atoms_around_the_adatom_A": "Zr 0.00 0.00 0.00; Ag -0.01 -1.16 -2.53; Ag 1.46 1.37 -2.01; Ag -1.48 1.37 -2.00; Ag 1.42 -2.48 -0.33; Ag -1.45 -2.47 -0.33; Ag 2.85 -1.07 -2.34; Ag -2.88 -1.07 -2.34; Ag -0.01 3.74 -1.53"}, "saddle along the step's foot": {"energy_over_the_terrace_site_eV": -0.625, "nearest_neighbours_A": "1 Ag at 2.67, 1 Ag at 2.70, 2 Ag at 2.96", "distance_beyond_the_edge's_row_A": 2.45, "height_over_the_edge's_row_A": -0.05, "most_displaced_atom_of_the_slab": "Ag, by 0.29 Å", "adatom's_Bader_charge_e": 1.13, "adatom's_Hirshfeld_moment_muB": 1.4, "cell's_moment_muB": 1.63, "change_in_the_work_function_eV": -0.26, "adatom's_rough_share_of_the_motion_along_the_path": 0.85, "atoms_around_the_adatom_A": "Zr 0.00 0.00 0.00; Ag 0.00 1.53 -2.19; Ag 0.00 -2.69 -0.28; Ag -1.41 -1.06 -2.38; Ag 1.42 -1.06 -2.38; Ag -2.83 1.34 -1.90; Ag 2.84 1.34 -1.90; Ag -2.80 -2.37 -0.34; Ag 2.81 -2.37 -0.33"}, "rearranged structure": {"energy_over_the_terrace_site_eV": -1.428, "nearest_neighbours_A": "1 Ag at 2.86, 1 Ag at 2.87, 2 Ag at 2.90, 2 Ag at 2.92, 1 Ag at 2.93, 1 Ag at 2.94", "distance_beyond_the_edge's_row_A": 0.12, "height_over_the_edge's_row_A": 0.06, "most_displaced_atom_of_the_slab": "Ag, by 2.99 Å, with its neighbours 1 Ag at 2.78, 1 Ag at 2.79, 1 Ag at 2.80, 1 Ag at 2.87, 1 Zr at 2.90 Å", "adatom's_Bader_charge_e": 1.42, "adatom's_Hirshfeld_moment_muB": 0.81, "cell's_moment_muB": 1.23, "change_in_the_work_function_eV": -0.05, "atoms_around_the_adatom_A": "Zr 0.00 0.00 0.00; Ag 1.46 1.27 -2.11; Ag 0.00 -1.23 -2.60; Ag -1.66 2.35 0.35; Ag -1.45 1.23 -2.19; Ag 2.92 -0.13 -0.08; Ag -1.43 -2.51 -0.40; Ag -2.93 -0.12 -0.01; Ag 1.44 -2.54 -0.40; Ag -0.01 3.65 -1.60; Ag -2.88 -1.25 -2.59; Ag 2.87 -1.25 -2.62"}}, "clean_surface": {"work_function_eV": {"r²SCAN+rVV10": 4.37, "PBEsol": 4.46, "RPBE": 4.12}}, "free_atom": {"moment_muB": {"r²SCAN+rVV10": 4.0, "PBEsol": 4.0, "RPBE": 2.0}, "note": "Each is that method's lowest state, while the real atom has 2 unpaired electrons (by ASE's table)."}, "notes_on_the_results": {"doubts": ["The search in r²SCAN+rVV10 ended with a site or path that DFT hadn't converged and that might change a barrier.", "The search met a structure in which the atom has gone beneath the surface, or displaced or reacted with its atoms, and which is 0.49 eV lower in r²SCAN+rVV10, 0.59 eV lower in PBEsol and 0.70 eV lower in RPBE. So any barriers are those of a metastable adatom. In r²SCAN+rVV10 that structure is the exchange's end.", "The methods give the adatom unlike spins at its lowest site, with 1.3 μB in r²SCAN+rVV10, 0.0 μB in PBEsol and 1.0 μB in RPBE."]}, "run_times": ["r²SCAN+rVV10 relaxation of a bulk metal in the DFT code (1 atoms): 8 s on 8 vCPUs (AMD EPYC).", "r²SCAN+rVV10 relaxation of a clean slab (96 atoms): 615 s on 16 vCPUs (AMD EPYC).", "search for sites and paths on the learned potential PET-MAD-S v1.6.0 (97 atoms): 376 s on 8 vCPUs (Intel Xeon).", "r²SCAN+rVV10 single points that steer the search in the DFT code, 10 runs (97 atoms): 19 to 34 s each on one H100.", "search for sites and paths on the learned potential PET-OMat-S v1.0.0, corrected to the DFT points so far, 12 runs (97 atoms): 187 to 618 s each on 8 vCPUs (AMD EPYC, Intel Xeon).", "r²SCAN+rVV10 points that settle a minimum, and its search for lower states, in the DFT code, 6 runs (97 atoms): 48 to 61 s each on one H100.", "r²SCAN+rVV10 points that settle a saddle, and its search for lower states, in the DFT code, 9 runs (97 atoms): 71 to 409 s each on one H100.", "r²SCAN+rVV10 single point of a clean slab, with the search for lower states, in the DFT code (96 atoms): 610 s on 16 vCPUs (AMD EPYC).", "r²SCAN+rVV10 states of a free atom in the DFT code (1 atoms): 291 s on 8 vCPUs (AMD EPYC).", "r²SCAN+rVV10 single points for the adatom's vibrations in the DFT code, 6 runs (97 atoms): 66 to 99 s each on one H100.", "PBEsol relaxation of a bulk metal in the DFT code (1 atoms): 8 s on 8 vCPUs (AMD EPYC).", "PBEsol relaxation of a clean slab, 2 runs (96 atoms): 49 to 337 s each on 16 vCPUs (AMD EPYC).", "PBEsol single point of a clean slab, with the search for lower states, in the DFT code (96 atoms): 371 s on 16 vCPUs (AMD EPYC).", "PBEsol states of a free atom in the DFT code (1 atoms): 100 s on 8 vCPUs (AMD EPYC).", "PBEsol points that settle a minimum, and its search for lower states, in the DFT code, 4 runs (97 atoms): 35 to 126 s each on one H100.", "PBEsol points that settle a saddle, and its search for lower states, in the DFT code, 6 runs (97 atoms): 48 to 96 s each on one H100.", "PBEsol single points that steer the search in the DFT code, 3 runs (97 atoms): 14 to 29 s each on one H100.", "RPBE relaxation of a bulk metal in the DFT code (1 atoms): 8 s on 8 vCPUs (AMD EPYC).", "RPBE relaxation of a clean slab, 2 runs (96 atoms): 40 to 499 s each on 16 vCPUs (AMD EPYC).", "RPBE single point of a clean slab, with the search for lower states, in the DFT code (96 atoms): 484 s on 16 vCPUs (AMD EPYC).", "RPBE states of a free atom in the DFT code (1 atoms): 22 s on 8 vCPUs (AMD EPYC).", "RPBE points that settle a minimum, and its search for lower states, in the DFT code, 6 runs (97 atoms): 32 to 95 s each on one H100.", "RPBE points that settle a saddle, and its search for lower states, in the DFT code, 5 runs (97 atoms): 56 to 199 s each on one H100.", "RPBE single points that steer the search in the DFT code, 3 runs (97 atoms): 16 to 30 s each on one H100."]}